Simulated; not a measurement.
{"formula": "GdBrF2", "space_group": "R-3m", "property": "effective masses", "method": {"name": "r²SCAN+rVV10 without spin–orbit coupling or phonons, as the bare bands' conductivity masses, averaged over each edge's carriers at 300 K", "program": "The DFT code and BoltzTraP2 26.3.1"}, "notes": ["A carrier's mass is the harmonic mean over directions.", "The distance to the next band is the least at one k-point, among the states within 0.1 eV of the edge.", "A density-of-states mass is that of one band with both spins which would hold as many carriers.", "Spin–orbit coupling on its heavy atoms can change the masses markedly.", "Spin–orbit coupling splits a degenerate valence top, and can make the holes' density-of-states mass lighter.", "The moments are held in their order, which a real crystal may have lost at 300 K. Another order, even of nearly the same energy, can halve or double a heavy mass.", "Values are capped at 50 mₑ. A heavier mass is only rough, and the interpolation's noise can make it far too light.", "Coordinates of k are in the reciprocal axes of the conventional cell.", "The remaining notes are on the crystal's structure and ground state.", "The gap of a halide in r²SCAN+rVV10 is typically 25 to 35% too narrow, by our tests.", "r²SCAN+rVV10 can choose the wrong magnetic order, or give one to a crystal that really has none."], "caution": "Some of these results are doubtful; see the notes after them.", "values": {"electron_mass_mₑ": "over 50", "electron_masses_by_direction_mₑ": {"in the ab plane": "over 50", "along c": "over 50"}, "electron_density_of_states_mass_mₑ": 38, "effective_density_of_conduction_states_at_300_K_per_cm3": 5.8e+21, "conduction_bottom_at": "near k = (0.31, 0.31, 0)", "distance_to_the_next_conduction_band_of_its_spin_eV": 0.0, "distance_to_the_conduction_bottom_of_the_other_spin_eV": 1.71, "hole_mass_mₑ": 2.3, "hole_masses_by_direction_mₑ": {"in the ab plane": 1.5, "along c": "over 50"}, "hole_density_of_states_mass_mₑ": 3.6, "effective_density_of_valence_states_at_300_K_per_cm3": 1.7e+20, "valence_top_at": "zone-boundary point k = (0, 0, 1.5)", "distance_to_the_next_valence_band_of_its_spin_eV": 0.0, "distance_to_the_valence_top_of_the_other_spin_eV": 0.04}, "structure": {"cell": {"a": 3.989, "c": 31.385}, "sites": [["Gd", "6c", 0, 0, 0.1125], ["Br", "6c", 0, 0, 0.2833], ["F", "6c", 0, 0, 0.1856], ["F", "6c", 0, 0, 0.4511]], "relaxed_in": "r²SCAN+rVV10", "starting_structure": "a calculated one, made by putting other elements into a structure from the Materials Project or the Crystallography Open Database and relaxing it with the learned potential PET-OMat"}, "ground_state": {"method": "r²SCAN+rVV10", "program": "dft", "energy_above_hull_meV_per_atom": 0, "magnetic_order": "ferromagnetic", "kind_of_order_is_decided_in_this_method": false}, "notes_on_the_results": {"notes": ["Electrons, whose edge lies at a point near k = (0.31, 0.31, 0): 75 mₑ in the ab plane and 1900 along c, with a harmonic mean of 110. Their density-of-states mass, that of one band with both spins which would hold as many carriers as all their valleys do, is 37.7 mₑ. At the edge's own wavevector, the next band of its spin lies 0.01 eV higher. Among the states within 0.1 eV of the edge, that vertical distance falls to zero. The other spin's edge lies about 1.71 eV higher.", "Holes, whose edge lies at the zone-boundary point k = (0, 0, 1.5): 1.53 mₑ in the ab plane and 510 along c, with a harmonic mean of 2.29. Their density-of-states mass, that of one band with both spins which would hold as many carriers as all their valleys do, is 3.61 mₑ. Two bands of one spin meet at the edge, to within 5 meV. The other spin's edge lies about 0.04 eV lower.", "HSE06 puts the conduction bottom at Γ, so the electrons' masses may differ from these.", "HSE06 puts the valence top at Γ, so the holes' masses may differ from these.", "The gap of these bands, 3.61 eV, is well under HSE06's, 6.09, so their edges may be other states than the real ones, or have other shapes.", "The conduction bottom is probably gadolinium's empty 4f level, as it chiefly was in 161 of the 162 similar crystals with such heavy electrons whose edges we analysed. The electrons' masses then depend strongly on where that level falls, and in one repeat a second code's was nearly three times as heavy.", "The remaining notes are on the crystal's structure and ground state.", "The magnetic order is undecided, since the lowest states are too close to rank with confidence."], "on_the_method": {"known_error": "We have no test on magnets or on bands as narrow as its electrons', whose masses depend strongly on the functional, and whose real carriers often hop as small polarons."}}, "run_times": {"this_property": ["r²SCAN+rVV10 single point with band energies, 5 runs (8 atoms, 338 k-points, spin-polarised): from 9 s (bands at 49 k-points) to 24 s (bands at 320 k-points) on 16 vCPUs (AMD EPYC), summing to 79 s.", "r²SCAN+rVV10 single point with band energies (8 atoms, 338 k-points, bands at 2 k-points, spin-polarised): 10 s on 4 vCPUs (AMD EPYC).", "BoltzTraP2, band interpolation and Boltzmann transport (8 atoms, 24 bands, 222 irreducible k-points): 12 s on 4 vCPUs (AMD EPYC).", "Together these used 23 vCPU-minutes."]}}